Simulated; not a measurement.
{"formula": "Pd8SnP2", "space_group": "C2/m", "property": "relaxed structure and formation energy", "method": {"name": "r²SCAN", "program": "dft", "known_error": "On alloys and other crystals with few anions or none in our tests, it missed measured formation enthalpies by 0.05 eV per atom and volumes by 1.5% on average. Its competing phases and elements may have used any of our builds. Put on one zero, their energies agreed within 0.13 meV per atom in nine of ten, but about one magnetic run in fifty ended in another state."}, "notes": ["A learned potential took the relaxation's first steps, and DFT finished it. No distortion of lower symmetry was looked for, except any that an order of spins or orbitals brings, so the crystal may be unstable against one.", "The values with spin–orbit coupling rest on a further run, with no atom moved. All the others leave it out.", "The hull is built from a list of measured and predicted phases of these elements, in the same method. Most of those were relaxed by a learned potential and then loosely by DFT, which in a few left the potential's cell as it was.", "In our tests the cohesive energies of 22 transition metals missed by 0.4 eV per atom on average, and a compound carries its elements' errors in proportion.", "The states at the Fermi level are averaged over about 0.1 eV.", "A label such as Pd1 counts that element's sites, in the structure's order.", "Our list of phases has no other structure of this formula, so none was compared.", "r²SCAN puts grey tin, the reference for Sn, about 0.1 eV per atom too far below white tin, the metal (against the real difference in Mehl et al., arXiv:2010.07168). So a metal's formation energy can be about 0.1 eV too high for each Sn atom, as our fit to measured intermetallics also finds, with a wide scatter. That changes its energy above the hull only where elemental Sn is a competing phase."], "structure": {"cell": {"a": 7.372, "b": 10.797, "c": 4.377, "beta": 104.65}, "sites": [["Pd", "4g", 0, 0.2485, 0], ["Pd", "4i", 0.3818, 0, 0.1899], ["Pd", "8j", 0.1949, 0.1315, 0.5907], ["Sn", "2a", 0, 0, 0], ["P", "4h", 0, 0.3228, 0.5]], "relaxed_in": "r²SCAN", "before_relaxation": {"source": "a calculated one from the Alexandria database", "space_group": "C2/m", "cell": {"a": 7.418, "b": 10.853, "c": 4.424, "beta": 104.46}, "sites": [["Pd", "4g", 0, 0.249, 0], ["Pd", "4i", 0.3821, 0, 0.1908], ["Pd", "8j", 0.1952, 0.1314, 0.5916], ["Sn", "2a", 0, 0, 0], ["P", "4h", 0, 0.3224, 0.5]]}}, "values": {"formation_energy_eV_per_atom": -0.515, "energy_above_hull_meV_per_atom": 21, "cohesive_energy_eV_per_atom": 4.41, "band_gap_eV": 0.0, "states_at_fermi_level_per_eV_per_atom": 0.38, "unenhanced_sommerfeld_coefficient_mJ_per_K2_per_mol_of_atoms": 0.9, "density_g_per_cm3": 10.17, "volume_Å3_per_atom": 15.32, "magnetic_order": "none", "formation_energy_with_spin_orbit_eV_per_atom": -0.511, "band_gap_with_spin_orbit_eV": 0.0, "states_at_fermi_level_with_spin_orbit_per_eV_per_atom": 0.38, "dimensions_of_bonding": 3, "is_polar": false, "nearest_neighbours_Å": {"Pd–P": 2.33, "Pd–Sn": 2.68}, "neighbours": {"Pd1": "2 P at 2.33 Å (140° apart), 1 Sn at 2.68 Å and 8 Pd at 2.81 to 3.03 Å", "Pd2": "2 P at 2.38 Å (107° apart), 8 Pd at 2.70 to 3.03 Å and 1 Sn at 2.73 Å", "Pd3": "2 P at 2.43 and 2.49 Å (109° apart), 8 Pd at 2.78 to 2.99 Å and 2 Sn at 2.93 and 2.98 Å", "Sn": "12 Pd at 2.68 to 2.98 Å [cuboctahedron]", "P": "8 Pd at 2.33 to 2.49 Å [PPd₈ square antiprism]"}, "lowest_mixture_of_other_formulas": [{"formula": "Pd5SnP", "space_group": "P4/mmm", "share_of_atoms": 0.636, "formation_energy_eV_per_atom": -0.552, "structure_is_from": "the Materials Project"}, {"formula": "Pd3P", "space_group": "Pnma", "share_of_atoms": 0.364, "formation_energy_eV_per_atom": -0.509, "structure_is_from": "the Materials Project"}], "energy_above_that_mixture_meV_per_atom": 21}, "notes_on_the_results": {"notes": ["The formation energy is relative to fcc Pd (ferromagnetic in r²SCAN, unlike the real metal; the moments lower that metal by about 10 meV per Pd atom), grey Sn and black P (measured enthalpies usually start from red P or else from white P, which lies higher).", "The relaxed crystal is itself among the listed phases, one from Alexandria.", "No lower state came from starting with parallel spins."]}, "run_times": {"relaxation_and_ground_state": ["The learned potential PET-MAD, first guess at the structure, which DFT may not use (11 atoms): 17 s on 4 vCPUs (AMD EPYC).", "r²SCAN single point, 2 runs (11 atoms): 16 s (200 k-points, light settings) and 19 s (54 k-points, spin-polarised) on 4 vCPUs (AMD EPYC).", "r²SCAN single point, 3 runs (11 atoms): from 10 s (200 k-points, spin-polarised, light settings) to 17 s (588 k-points) on 16 vCPUs (AMD EPYC), summing to 38 s.", "r²SCAN relaxation, 2 runs (11 atoms, 5 steps): 13 s (224 k-points) and 24 s (588 k-points) on 16 vCPUs (AMD EPYC).", "r²SCAN single point with band energies (11 atoms, 288 k-points, bands at 393 k-points): 26 s on 16 vCPUs (AMD EPYC).", "r²SCAN single point with density of states (11 atoms, 135 k-points, 1,080-point k-mesh for the density of states): 15 s on 16 vCPUs (AMD EPYC).", "r²SCAN+SOC single point with density of states (11 atoms, 135 k-points, 1,080-point k-mesh for the density of states): 51 s on 16 vCPUs (AMD EPYC).", "Together these used 48 vCPU-minutes."]}}